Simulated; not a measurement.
{"formula": "AgCo3Pd2Se8", "space_group": "R3m", "property": "Bader charges", "method": {"name": "r²SCAN, with Bader's analysis of the density", "program": "our DFT code", "known_error": "In our tests on over 100 crystals, our DFT code's and VASP's mean charges of an element differed by 0.01 e in the median, and by about 0.3 e at most, in perchlorates, where our DFT code's match a calculation with all the electrons."}, "notes": ["Sites are numbered by element in the order of the structure's list, and are given only where an element's atoms differ by 0.05 e or more.", "A Bader charge is not an oxidation state: in a salt it's usually smaller, and in an alloy it also counts how the atoms share the space.", "Our own script averages the atoms' charges, and gives any maximum of the density on a bond between two like atoms of a non-metal or metalloid to those atoms.", "Electrons between the atoms, as in an electride, count as an atom's unless the density has a maximum there."], "values": {"mean_charges_e": {"Ag": 0.32, "Co": 0.57, "Pd": 0.2, "Se": -0.31}, "charges_of_unlike_sites_e": {"Pd1": 0.13, "Pd2": 0.27, "Se1": -0.38, "Se2": -0.37, "Se3": -0.29, "Se4": -0.27}, "mean_basin_volumes_Å3": {"Ag": 21.6, "Co": 10.4, "Pd": 19.2, "Se": 22.3}}, "structure": {"cell": {"a": 7.116, "c": 18.461}, "sites": [["Ag", "3a", 0, 0, 0], ["Co", "9b", 0.1667, 0.8333, 0.4658], ["Pd", "3a", 0, 0, 0.2612], ["Pd", "3a", 0, 0, 0.6328], ["Se", "3a", 0, 0, 0.3971], ["Se", "3a", 0, 0, 0.8643], ["Se", "9b", 0.148, 0.852, 0.7272], ["Se", "9b", 0.1823, 0.8177, 0.2062]], "relaxed_in": "r²SCAN", "starting_structure": "a calculated one from the Alexandria database"}, "ground_state": {"method": "r²SCAN", "program": "our DFT code", "energy_above_hull_meV_per_atom": 14, "magnetic_order": "none"}, "run_times": {"this_property": ["Our DFT code, r²SCAN single point with Bader charges (14 atoms, 7×7×7 k-mesh): 68 s on 4 vCPUs (AMD EPYC)."]}}